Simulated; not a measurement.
{"material": "amorphous B₃₉H₃₅N₂₆ at 1.960 g/cm³", "nominal_atomic_percent": {"B": 39.0, "H": 35.0, "N": 26.0}, "how_its_cells_were_made": "Learned potentials (NEPs) cooled 6 melts of about 133 atoms (starting temperature 3400 to 3900 K) at 7.4 to 31 K/ps, at the stated density. Of several coolings of each, the amorphous one of lowest energy was annealed by the learned potential PET-MAD. The amorphous ones were 6 from NEP89. VASP, in r²SCAN+rVV10 without spin, then relaxed each glass's atoms at 0 K. Springs hindered gas molecules from forming while it was hot. The density is an input. So fast a quench leaves far more dangling bonds than a real film has, and the composition may really crystallise or unmix.", "cell": "Number 6 of 6. One cell's values scatter about the glass's.", "atoms_in_the_cell": {"B": 52, "H": 47, "N": 35}, "structure": {"method": "A learned potential's quench, last relaxed in r²SCAN+rVV10 by our DFT code.", "cubic_cell_side_angstrom": 9.767, "positions_angstrom": {"B": [[0.88, 6.07, 1.19], [6.7, 2.14, 7.88], [2.88, 4.93, 0.12], [7.31, 6.77, 4.72], [0.81, 0.15, 0.5], [9.44, 1.45, 0.4], [6.13, 4.06, 1.89], [5.43, 8.47, 4.43], [0.69, 3.08, 3.84], [4.78, 2.8, 5.86], [3.08, 6.11, 2.36], [3.48, 3.86, 5.08], [4.96, 6.03, 0.78], [6.88, 9.4, 4.25], [6.68, 7.11, 8.58], [2.42, 0.81, 0.71], [1.01, 8.27, 7.14], [1.32, 2.88, 2.2], [6.82, 1.97, 3.07], [2.94, 4.87, 7.35], [6.3, 4.35, 9.25], [6.38, 2.05, 0.53], [4.63, 0.89, 7.13], [1.24, 6.23, 8.56], [2.27, 2.54, 0.82], [4.64, 7.39, 9.5], [7.13, 4.23, 4.2], [6.75, 9.72, 6.61], [4.49, 8.45, 5.82], [5.73, 6.18, 3.03], [2.62, 0.01, 5.98], [2.49, 1.58, 2.26], [1.07, 1.8, 4.87], [0.53, 2.98, 0.66], [8.77, 6.98, 9.6], [7.43, 1.97, 5.46], [6.58, 9.68, 1.74], [3.59, 9.64, 0.08], [9.44, 2.25, 1.96], [9.61, 0.51, 1.92], [3.11, 2.53, 6.21], [1.0, 3.6, 5.73], [8.58, 7.14, 7.01], [1.54, 0.11, 2.11], [5.02, 6.29, 5.52], [1.24, 1.7, 9.48], [8.58, 3.52, 7.17], [0.86, 1.46, 3.07], [9.16, 5.21, 5.41], [3.16, 6.56, 7.19], [5.95, 9.62, 9.05], [0.99, 6.26, 3.64]], "H": [[1.47, 3.86, 3.0], [3.13, 3.56, 3.98], [8.96, 6.18, 2.48], [8.55, 2.88, 2.32], [5.13, 1.92, 5.11], [3.51, 1.73, 2.87], [2.14, 0.01, 8.04], [4.0, 4.94, 5.04], [3.07, 1.38, 4.52], [7.53, 7.07, 6.13], [3.44, 8.53, 3.43], [5.58, 3.65, 6.09], [2.9, 6.67, 4.38], [6.68, 6.57, 2.4], [0.18, 1.47, 5.6], [1.83, 8.84, 2.6], [3.94, 6.82, 8.34], [1.22, 6.1, 5.65], [3.7, 3.11, 9.17], [2.85, 7.88, 0.81], [4.64, 8.37, 2.37], [6.57, 8.49, 1.7], [8.61, 3.94, 8.3], [8.91, 8.23, 4.53], [2.32, 8.95, 5.14], [8.14, 7.92, 3.13], [1.34, 4.17, 8.69], [1.42, 1.94, 8.33], [3.96, 5.44, 9.64], [5.15, 4.23, 3.66], [9.02, 9.14, 6.49], [9.03, 6.03, 6.84], [9.45, 3.67, 3.83], [8.15, 7.11, 0.85], [4.14, 3.43, 0.96], [6.65, 8.57, 6.72], [0.88, 0.57, 7.16], [8.83, 9.48, 2.26], [5.26, 5.51, 7.88], [4.41, 0.05, 3.1], [3.97, 4.33, 7.67], [4.42, 0.3, 9.08], [5.51, 5.34, 6.02], [0.64, 8.91, 9.66], [0.11, 3.99, 0.23], [8.51, 1.42, 9.45], [6.77, 5.29, 7.37]], "N": [[9.48, 8.24, 6.63], [7.28, 2.76, 4.25], [1.62, 9.64, 7.18], [5.94, 4.87, 0.74], [0.52, 5.97, 4.94], [6.24, 5.53, 8.21], [2.47, 1.42, 5.34], [2.01, 4.93, 8.6], [9.52, 4.04, 6.22], [6.42, 2.9, 9.08], [7.85, 5.34, 4.73], [8.07, 7.26, 8.4], [3.99, 9.57, 6.57], [7.98, 8.06, 4.13], [7.29, 0.54, 5.46], [1.74, 7.13, 7.58], [6.39, 2.68, 1.83], [5.81, 6.9, 4.41], [2.33, 3.87, 6.21], [0.31, 6.42, 9.65], [3.61, 8.29, 0.27], [4.4, 8.81, 3.26], [6.13, 0.73, 7.74], [2.39, 6.54, 3.52], [7.58, 2.59, 6.83], [6.35, 0.59, 0.49], [4.48, 6.21, 2.17], [4.1, 2.19, 7.2], [6.79, 0.55, 3.01], [5.8, 8.14, 8.92], [4.04, 7.11, 6.12], [0.2, 6.2, 2.44], [2.25, 5.64, 1.25], [6.0, 4.64, 3.27], [3.35, 3.44, 0.32]]}}, "density": {"method": "It's an input.", "g_per_cm3": 1.96}, "pressure": {"method": "The static pressure at that density, in r²SCAN+rVV10 by our DFT code.", "known_error": "It was within 1.5 GPa of VASP's in 19 films. It depends on the quench, and isn't a prediction of a deposited film's stress.", "gpa": 5.7}, "thermal_conductivity": {"method": "Calculated by the harmonic theory of Allen and Feldman, in r²SCAN+rVV10 without spin, by our plane-wave PAW DFT code. That relaxed the cell's atoms again at its volume, to 0.003 eV/Å, and found its force constants by perturbation theory, at 500 eV and the k-point (¼, ¼, ¼). They were interpolated to 4×4×4 wavevectors, with the long-ranged forces of the Born charges. A mode's diffusivity sums its couplings to the others by the heat flux, and we gave that sum's delta function a Gaussian's standard deviation of 2.2 meV, which is four spacings of the lower half of the modes. The modes have Bose–Einstein statistics, and the structure is frozen at every temperature. Anharmonicity, the long free paths of sound waves, any electrons' heat and a film's interfaces are left out.", "known_error": "It failed its check, and can read far too low. For 17 films of silicon nitride, silicon and carbon at room temperature, it gave a median 0.7 of the measured value, and 0.4 to 1.0 for eight in ten. It told them apart no better than one constant does. Hydrogenated silicon came out at a third of the measured value, and a bulk diamond-like carbon at under a tenth. Three carbon films read 0.8 to 1.5 at room temperature, and 0.4 to 0.9 at 100 K.", "cautions": ["Some of these results are doubtful; see the notes after them."], "at_300_k_w_per_m_k": 1.03, "along_x_y_and_z_at_300_k_w_per_m_k": [0.845, 1.08, 1.16], "by_temperature_w_per_m_k": {"100 K": 0.362, "150 K": 0.569, "200 K": 0.748, "250 K": 0.9, "300 K": 1.03, "400 K": 1.22, "500 K": 1.35, "600 K": 1.45}, "notes_on_the_results": {"cautions": ["In this cell, halving or doubling the Gaussian changes the value at 100 K by 15%."]}}, "dielectric_response": {"method": "Perturbation theory in r²SCAN+rVV10 by our DFT code, on a shifted 2×2×2 mesh, with the ions' part from the harmonic modes at Γ. One soft mode can dominate that part in a cell.", "known_error": "These weren't checked against measurements, and defect levels in a quenched cell's gap can inflate them. In 16 cells the electronic constant was a median 7% above that of a method in VASP, and the static one 11%.", "electronic_dielectric_constant": 4.13, "static_dielectric_constant": 6.82, "mean_born_charges_e": {"B": 1.29, "H": -0.05, "N": -1.85}}, "run_times": ["r²SCAN+rVV10 relaxation, perturbation theory with a field and Allen–Feldman sums in our DFT code (134 atoms): 604 s on 16 vCPUs (AMD EPYC)."]}